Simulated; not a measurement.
{"formula": "Ta3Sn", "space_group": "P4/mmm", "property": "optical response and colour of a metal", "method": {"name": "r²SCAN", "program": "dft", "known_error": "In our tests on 21 metals, its reflectance near 633 nm missed the measured one by 4 percentage points in the median, but by 19 to 28 in copper, TiN and AuAl₂, and in an earlier test by 38 in VN."}, "notes": ["The spectrum is that of independent particles, without local fields or spin–orbit coupling. The free electrons' damping isn't calculated, but taken as 0.1 eV. The transitions between bands are smeared by 0.1 eV, and their lifetimes, which would smooth peaks and dips, are left out.", "A reflectance is a flat surface's at normal incidence, and the colour is that of its mirror reflection in daylight. They and ε are means over polarisations. The film is free-standing and has that mean ε, and the sunlight is AM1.5G. The sphere is far smaller than the wavelength, and a value for a range is a mean over photon energy.", "The lowest plasmon is taken as the first energy at which ε₁ rises through zero with an ε₂ under 2, or under 5 if that zero is sharp. The strongest peak of energy loss can lie far higher. Over 8 eV ε₁ often grazes zero, so the plasmon can be many eV wide, and another zero could have counted. Its energy hasn't been tested against measurement.", "The remaining notes are on the crystal's structure and ground state.", "r²SCAN puts grey tin, the reference for Sn, about 0.1 eV per atom too far below white tin, the metal (against the real difference in Mehl et al., arXiv:2010.07168). So a metal's formation energy can be about 0.1 eV too high for each Sn atom, as our fit to measured intermetallics also finds, with a wide scatter. That changes its energy above the hull only where elemental Sn is a competing phase."], "values": {"unscreened_plasma_energy_of_free_electrons_eV": 4.04, "least_unscreened_plasma_energy_over_polarisations_eV": 3.76, "polarisation_of_plasmon_and_onset": "along c", "lowest_plasmon_eV": 19.77, "interband_onset_eV": null, "reflectance_percent": {"450 nm": 53, "550 nm": 52, "633 nm": 54, "650 nm": 54}, "permittivity_at_633_nm": {"ε1": 4.7, "ε2": 23}, "interband_ε2": {"0.5 eV": 28, "0.75 eV": 35, "1 eV": 42, "1.25 eV": 34, "1.5 eV": 30, "2 eV": 23, "3 eV": 19, "5 eV": 11}, "colour_CIELAB": {"L*": 78, "a*": 0, "b*": 0, "C*": 0}, "sunlight_absorbed_by_an_opaque_piece_percent": 43, "daylight_through_a_10_nm_film_percent": 19, "width_of_hyperbolic_range_eV": 0.0, "absorption_of_a_small_sphere_in_water_um2_per_um3": {"400 to 700 nm": 11, "700 to 1350 nm": 4.1}, "mean_interband_ε2_from_800_to_2500_nm": 35}, "structure": {"cell": {"a": 4.444, "c": 3.753}, "sites": [["Ta", "1a", 0, 0, 0], ["Ta", "2e", 0, 0.5, 0.5], ["Sn", "1c", 0.5, 0.5, 0]], "relaxed_in": "r²SCAN", "starting_structure": "a calculated one from the Alexandria database"}, "ground_state": {"method": "r²SCAN", "program": "dft", "energy_above_hull_meV_per_atom": 59, "magnetic_order": "none"}, "notes_on_the_results": {"notes": ["The free electrons' plasma energy is 4.04 eV (3.8 across c and 4.6 along c). The plasmon is given for light polarised along c, where the crystal conducts best. That polarisation's ε₁ first rises through zero at 0.69 eV, but with an ε₂ of 31 that is too damped to count as a plasmon. The lowest zero that is sharp, or has little loss, is the plasmon at 19.77 eV.", "Up to 8 eV, the mean ε₂ of the transitions between bands has a local peak of 42 at 1.0 eV. For light polarised along c, the ε₂ of the transitions between bands is already over 1 at 0.3 eV, the lowest energy that is looked at, so no onset is given. A clear window, in which it stays under 1 just above the plasmon, is looked for only where the plasmon lies under 5 eV.", "At 633 nm, depending on the polarisation, it reflects 52% across c and 57% along c, a contrast of 5 points.", "The absorption of a small sphere of it in water has no strong, clear peak between 0.5 and 5 eV, but rises to 48 μm² per μm³ by 5 eV. The sphere's plasmon needs ε₁ near −3.5 and a small ε₂.", "From 2.77 eV to 3.87 eV, ε₁ is negative for one polarisation and positive for another, and that is the widest of several such stretches. But to count as hyperbolic it has to be larger in size than ε₂ in both, and no such range is 0.05 eV wide. Within that stretch it comes nearest at 3.46 eV, where ε is −1.5 + 17i across c and 1.6 + 17i along c.", "The remaining notes are on the crystal's structure and ground state.", "Another structure of this formula, a measured one (COD 4123983) in space group Pm-3n, lies 59 meV per atom below the crystal."]}, "run_times": {"this_property": ["r²SCAN single point with independent-particle optics (4 atoms, 768 k-points, 384-point k-mesh for the optics, 65 bands, k·p interpolation between the k-points): 35 s on 4 vCPUs (Intel Xeon)."]}}